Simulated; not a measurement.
{"formula": "K2AgTaS4", "space_group": "Fddd", "property": "band gap", "method": {"name": "HSE06, without phonons or spin–orbit coupling, but for the values that name the coupling", "program": "dft", "known_error": "In our tests on nine compounds of Cu with an early transition metal, HSE06 was usually too wide, by 0.3 eV on average, and in two such oxides of Ag it was within 0.25."}, "notes": ["HSE06's band edges were sought on its k-mesh, at points where the ground state's bands lie at or near their edges, and where its own levels pointed to a narrower gap. So a place that symmetry doesn't fix is usually taken from those bands, and is only rough.", "The change that spin–orbit coupling makes to the gap is from HSE06 made self-consistent with it.", "Coordinates of k are in the reciprocal axes of the conventional cell."], "structure": {"origin_choice": 2, "cell": {"a": 5.907, "b": 13.071, "c": 22.381}, "sites": [["K", "16g", 0.125, 0.125, 0.4434], ["Ag", "8a", 0.125, 0.125, 0.125], ["Ta", "8b", 0.125, 0.125, 0.625], ["S", "32h", 0.0889, 0.2704, 0.9343]], "relaxed_in": "r²SCAN+rVV10", "starting_structure": "a measured one from the Crystallography Open Database"}, "values": {"band_gap_eV": 3.41, "gap_type": "direct", "valence_top_at": "near k = (0.48, 0, 0)", "conduction_bottom_at": "near k = (0.48, 0, 0)", "least_direct_gap_eV": 3.41, "band_gap_with_spin_orbit_eV": 3.4, "least_direct_gap_with_spin_orbit_eV": 3.4}, "ground_state": {"method": "r²SCAN+rVV10", "program": "dft", "energy_above_hull_meV_per_atom": 0, "band_gap_eV": 2.73, "band_gap_with_spin_orbit_eV": 2.71, "magnetic_order": "none"}, "run_times": {"this_property": ["HSE06 single point with band energies, 2 runs (16 atoms, bands at 1 k-point): 11 s (12 k-points) and 26 s (24 k-points) on 16 vCPUs (AMD EPYC).", "HSE06+SOC single point with band energies (16 atoms, 12 k-points, bands at 1 k-point): 2.4 min on 32 vCPUs (Intel Xeon).", "Together these used 88 vCPU-minutes."]}}